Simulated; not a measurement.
{"formula": "HfF4", "space_group": "C2/c", "property": "relaxed structure and formation energy", "method": {"name": "r²SCAN", "program": "dft", "known_error": "On oxides and halides in our tests, it missed measured formation enthalpies by 0.07 eV per atom and volumes by 1% on average. Its competing phases and elements may have used any of our builds. Put on one zero, their energies agreed within 0.13 meV per atom in nine of ten, but about one magnetic run in fifty ended in another state."}, "notes": ["A learned potential took the relaxation's first steps, and DFT finished it. No distortion of lower symmetry was looked for, except any that an order of spins or orbitals brings, so the crystal may be unstable against one.", "The values with spin–orbit coupling rest on a further run, with no atom moved. All the others leave it out.", "The hull is built from a list of measured and predicted phases of these elements, in the same method. Most of those were relaxed by a learned potential and then loosely by DFT, which in a few left the potential's cell as it was.", "In our tests the cohesive energies of 22 transition metals missed by 0.4 eV per atom on average, and a compound carries its elements' errors in proportion.", "A label such as Hf1 counts that element's sites, in the structure's order.", "The formation energy is relative to hcp Hf and F₂ molecules.", "A real form can lie above another if it is made at high pressure or temperature. DFT can also misrank two forms, as r²SCAN puts rutile above anatase, and hcp Co above bcc.", "The gap of a halide in r²SCAN is typically 25 to 35% too narrow, by our tests."], "values": {"formation_energy_eV_per_atom": -4.07, "energy_above_hull_meV_per_atom": 6, "cohesive_energy_eV_per_atom": 6.05, "band_gap_eV": 6.15, "gap_is_direct": false, "least_direct_gap_eV": 6.27, "density_g_per_cm3": 7.02, "volume_Å3_per_atom": 12.04, "magnetic_order": "none", "formation_energy_with_spin_orbit_eV_per_atom": -4.065, "band_gap_with_spin_orbit_eV": 6.14, "least_direct_gap_with_spin_orbit_eV": 6.25, "dimensions_of_bonding": 3, "is_polar": false, "nearest_neighbours_Å": {"Hf–F": 2.05}, "neighbours": {"Hf1 and Hf2": "8 F at 2.05 to 2.17 Å", "F1, F2, F3, F4, F5, F6 and F7": "2 Hf at 2.05 to 2.17 Å (159 to 180° apart)"}, "lowest_mixture_of_other_formulas": [{"formula": "F2", "space_group": "C2/c", "share_of_atoms": 0.8, "formation_energy_eV_per_atom": -0.048, "structure_is_from": "the Materials Project"}, {"formula": "Hf", "share_of_atoms": 0.2}], "energy_above_that_mixture_meV_per_atom": -4031}, "measured": ["Measured at an unlisted temperature: a = 11.725 Å, b = 9.869 Å, c = 7.636 Å and β = 126.15° (Benner and Müller, Zeitschrift für anorganische und allgemeine Chemie 588, 33, 1990; COD 1539700). The relaxed volume is 1.3% larger. In the measured cell, the relaxed fractional coordinates put every atom within 0.14 Å of its measured place.", "Measured: cohesive energy 5.97 eV per atom (heats of formation).", "Measured: density 7.13 g/cm³ (monoclinic).", "Measured: formation enthalpy -1930 kJ/mol (ZrF4 type).", "Measured: formation enthalpy -461.4 kcal/mol (monoclinic, 298 K).", "Measured: volume 11.89 Å³/atom (diffraction)."], "structure": {"cell": {"a": 11.754, "b": 9.912, "c": 7.68, "beta": 126.14}, "sites": [["Hf", "4e", 0, 0.2142, 0.25], ["Hf", "8f", 0.2054, 0.4287, 0.8333], ["F", "4c", 0.25, 0.25, 0], ["F", "4e", 0, 0.6072, 0.25], ["F", "8f", 0.1094, 0.2921, 0.5751], ["F", "8f", 0.1171, 0.0536, 0.4555], ["F", "8f", 0.1183, 0.3796, 0.2826], ["F", "8f", 0.1233, 0.1535, 0.1504], ["F", "8f", 0.212, 0.4706, 0.1063]], "relaxed_in": "r²SCAN", "before_relaxation": {"source": "a measured one from the Crystallography Open Database", "space_group": "C2/c", "cell": {"a": 11.725, "b": 9.869, "c": 7.636, "beta": 126.15}, "sites": [["Hf", "4e", 0, 0.2143, 0.25], ["Hf", "8f", 0.2058, 0.4287, 0.8342], ["F", "4c", 0.25, 0.25, 0], ["F", "4e", 0, 0.5934, 0.25], ["F", "8f", 0.1143, 0.2953, 0.5713], ["F", "8f", 0.1177, 0.0525, 0.4539], ["F", "8f", 0.1178, 0.3812, 0.2818], ["F", "8f", 0.1269, 0.1557, 0.158], ["F", "8f", 0.2112, 0.4721, 0.1044]]}}, "notes_on_the_results": {"notes": ["Through its 8 F, each Hf shares corners with 8 Hf.", "The crystal lies 6 meV per atom above another structure of this formula, one built by analogy with a form of ZrF₄, in space group P4_2/m. That structure has a formation energy of −4.076 eV per atom and 11.9 Å³ per atom, and is listed with 40 atoms in its primitive cell. On its own mesh of k-points, that structure's gap is 6.6 eV in r²SCAN.", "The relaxed crystal is itself among the listed phases, one from the Materials Project, and the Materials Project or the COD lists a sample in its space group.", "No moments survive from a start with parallel spins.", "The band gap is indirect, from a point near k = (0.64, 0, −0.65) to Γ. The least direct gap lies at Γ. Here k is in the reciprocal axes of the conventional cell."]}, "run_times": {"relaxation_and_ground_state": ["r²SCAN single point, 3 runs (30 atoms): from 9 s (18 k-points) to 47 s (120 k-points) on 4 vCPUs, summing to 86 s.", "r²SCAN relaxation (30 atoms, 3×3×3 k-mesh, 6 steps): 83 s on 4 vCPUs (AMD EPYC 7R43).", "r²SCAN single point with band energies (30 atoms, 3×3×3 k-mesh, bands at 77 k-points): 3 s on one H100 GPU.", "r²SCAN single point with band energies, 2 runs (30 atoms, 3×3×3 k-mesh, bands at 15 k-points): 15 to 23 s each on 4 vCPUs (Intel Xeon).", "r²SCAN+SOC single point with band energies (30 atoms, 18 k-points, bands at 13 k-points): 74 s on 4 vCPUs (Intel Xeon 6975P-C).", "Together these used 19 vCPU-minutes and 3 s of an H100."]}}